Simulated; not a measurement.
{"material": "amorphous SiO₂/largely crystalline HfO₂ with an oxide layer of 75% Nb and 25% Sr", "family": "dipole layers between amorphous silica and largely crystalline hafnia", "design": {"dopant": "Sr", "codopant": "Nb", "share": 75}, "added_cations_1e14_per_cm2": {"Nb": 5.44, "Sr": 1.81}, "method": "Learned potentials made this structure. NEP89 quenched the two films, and PET-MAD relaxed them, and then, with every mass set to 25 u, melted the middle of the stack at 5000 K, held it at 3200 K for 4.5 ps, cooled it to 1400 K in 9 ps and then to 100 K, and relaxed it. r²SCAN at 500 eV (PAW, Γ point, dipole correction) then relaxed it for up to 12 steps, towards 0.12 eV/Å. Atoms tagged 0 stayed where the potentials put them, and those tagged 2 moved as one body. The undoped stacks' and crystalline oxides' values were calculated beforehand in the DFT code, with the same PAW files. A threshold shift is the vacuum step of a blank, which is the same stack with a layer of HfO₂, less this stack's.", "check_against_measurements": "This method missed its check: for six elements, differences between mean shifts were 0.32 V off, where 0.25 was allowed and predicting no change gives 0.44. That supports a large change's direction, and not its size. The other quantities are unchecked. No measured shift was compared for Nb. Measured with Sr alone, in other stacks: the most negative of five caps of unknown dose (Kirsch et al., Applied Physics Letters, 2008), whose shifts were 0.25 to 0.6 V in size (Sivasubramani et al., VLSI Symposium 2007).", "limits": "There is no silicon channel, gate metal or fixed charge, and the layer was put at the interface by hand. The potentials have no explicit long-range electrostatics. PET-MAD's energies favour large dipoles more than r²SCAN's do, so it probably exaggerates differences between layers. The slab's free faces can set its gap. The melt's height is fixed by an assumed volume for each oxide, which the added thickness mostly repeats.", "note": "This is one small glass. Its step scatters from glass to glass by 0.6 to 1.2 V, depending on the layer, so only the mean of many is a prediction. A state's shares are as the DFT code divides it among the atoms, and another division would give other shares.", "zero_of_the_shifts": "The blank only adds HfO₂ to HfO₂, which should shift nothing, yet its vacuum step lies 0.26 ± 0.05 V from that of the stack with no layer, for an unknown cause. So the zero of these shifts is unsure by about that much, and those from the blank were mostly more negative than the measured ones.", "threshold_shift_of_all_cells_V": {"mean": -0.516, "standard_error": 0.071, "cells": 128, "mean_from_the_stack_with_no_layer": -0.252}, "r2SCAN": {"vacuum_step_hafnia_less_silica_eV": -1.214, "slab_gap_eV": 2.833, "highest_filled_state_shares": {"O": 0.94, "Si": 0.0, "Hf": 0.03, "Nb": 0.02, "Sr": 0.0}, "lowest_empty_state_shares": {"O": 0.31, "Si": 0.0, "Hf": 0.05, "Nb": 0.64, "Sr": 0.0}, "threshold_shift_V": -0.73, "largest_force_left_eV_per_angstrom": 0.654, "dopants": {"Nb": {"effective_coordination_number": 4.83, "oxygen_bond_angstrom": 1.926, "share_of_its_oxygens_on_Si": 0.15, "share_of_its_oxygens_on_Hf": 0.65}, "Sr": {"effective_coordination_number": 4.75, "oxygen_bond_angstrom": 2.488, "share_of_its_oxygens_on_Si": 0.6, "share_of_its_oxygens_on_Hf": 0.2}}, "Si_O_Si_bridges": 45, "oxygens_on_one_Si": 6, "O_O_bonds": 0}, "structure_from_the_learned_potentials": {"cell_angstrom": [10.5, 10.5, 30.0], "elements": "O O O O O Si Si O Si Si Si Si O O O O O O Si O O O Si O Si Si O Si Si O O O O O O Si O O O O Si O O O O Si Si Si O O O Si Si Si O O O O O O O Si O O O Si O O Si Si O O Hf Hf O Hf Hf O Hf O O O O O Hf O O O O Hf O O Hf Hf Hf Hf Hf O Hf O O Hf Hf O O O O O O O O Hf O O Hf O Hf O O O O O Hf O O Hf O O O O O Hf O O O O Hf O Hf O O O Hf O Nb O O Nb O O O O Nb O O O O O Nb O O Sr Sr O O Nb O O Nb", "tags": "1110001010101101001111000100110001011100111010110101001111011100011100002121211222111211111221211111222121112222222222212111111221222111211212221111111111111111111111111", "positions_angstrom": [[7.902, 0.765, 10.356], [1.253, 7.845, 9.927], [7.532, 4.066, 14.125], [3.056, 2.138, 5.479], [9.836, 2.84, 7.772], [6.588, 8.017, 8.728], [9.166, 7.798, 11.531], [6.633, 6.939, 7.524], [2.775, 8.233, 9.515], [5.746, 5.693, 7.036], [5.186, 3.86, 11.498], [9.728, 3.36, 6.217], [9.215, 9.165, 10.695], [3.621, 4.319, 11.544], [7.892, 8.933, 8.574], [1.923, 0.473, 11.902], [4.562, 0.267, 6.646], [6.863, 2.815, 7.712], [6.337, 6.793, 11.638], [1.263, 3.012, 11.869], [7.519, 1.509, 13.015], [6.355, 7.401, 10.171], [1.737, 2.535, 6.312], [1.404, 1.349, 7.389], [3.181, 6.99, 6.892], [0.575, 6.377, 10.096], [0.522, 5.616, 8.721], [4.098, 9.515, 7.513], [6.73, 2.707, 13.805], [2.477, 7.343, 13.052], [2.936, 9.624, 8.664], [5.341, 8.984, 8.402], [10.031, 4.957, 6.342], [1.247, 9.421, 13.999], [1.696, 6.51, 6.49], [0.799, 1.533, 11.425], [3.645, 8.266, 10.859], [9.785, 5.457, 16.628], [3.284, 7.019, 8.526], [5.412, 4.876, 8.398], [2.358, 10.422, 13.363], [0.672, 1.57, 9.83], [6.117, 5.206, 11.582], [1.871, 3.975, 7.081], [5.446, 3.022, 10.118], [6.883, 3.196, 6.117], [1.044, 7.842, 13.704], [2.112, 4.369, 12.072], [3.531, 8.483, 6.39], [1.858, 8.166, 16.802], [0.426, 2.668, 5.357], [3.769, 8.137, 12.466], [5.512, 3.273, 8.512], [0.095, 1.511, 8.344], [9.525, 6.543, 10.552], [7.79, 7.237, 12.275], [1.292, 5.491, 11.233], [10.32, 7.736, 12.634], [6.562, 4.777, 5.987], [3.75, 9.608, 13.14], [9.901, 1.114, 12.091], [8.618, 10.103, 9.461], [9.449, 0.382, 8.246], [4.343, 6.039, 6.312], [8.344, 2.953, 5.509], [8.413, 1.709, 11.646], [8.573, 3.244, 11.32], [5.211, 7.388, 12.662], [0.892, 5.282, 7.182], [4.426, 1.811, 6.27], [4.299, 2.592, 7.693], [5.72, 2.302, 5.422], [7.431, 1.827, 24.213], [0.36, 3.049, 20.566], [2.178, 0.684, 24.633], [0.364, 8.065, 20.494], [3.93, 1.834, 24.213], [5.564, 9.498, 20.946], [9.27, 0.094, 18.977], [2.175, 5.937, 24.641], [0.427, 3.087, 22.634], [9.178, 8.377, 24.582], [5.708, 6.898, 20.642], [7.418, 9.822, 19.354], [3.988, 2.931, 20.512], [5.682, 0.683, 24.636], [3.88, 9.462, 19.158], [7.376, 4.348, 19.02], [1.93, 1.727, 20.53], [7.444, 3.032, 20.462], [9.246, 1.882, 19.842], [0.425, 5.612, 22.826], [3.926, 7.087, 24.21], [2.205, 0.242, 19.233], [9.178, 9.745, 23.104], [5.781, 5.564, 19.01], [7.474, 8.06, 20.479], [5.683, 4.203, 20.944], [10.359, 3.698, 17.13], [9.127, 7.055, 20.538], [9.176, 5.935, 24.643], [0.427, 1.83, 24.214], [5.679, 9.748, 23.108], [5.814, 1.64, 20.743], [5.678, 5.939, 24.64], [0.513, 9.607, 19.032], [2.222, 6.895, 20.748], [2.213, 4.234, 20.952], [7.43, 0.362, 22.815], [5.677, 3.126, 24.588], [9.179, 3.122, 24.596], [2.177, 9.751, 23.104], [2.174, 8.378, 24.576], [0.427, 8.338, 22.624], [7.428, 7.084, 24.213], [0.427, 0.365, 22.818], [9.177, 4.494, 23.121], [7.437, 3.085, 22.634], [5.674, 8.38, 24.582], [9.349, 8.147, 17.391], [3.928, 8.339, 22.624], [5.67, 9.829, 17.507], [2.278, 5.523, 19.2], [4.015, 4.347, 19.058], [0.956, 3.066, 15.606], [3.782, 8.495, 17.178], [6.223, 2.185, 15.303], [7.432, 8.334, 22.626], [3.927, 5.612, 22.827], [0.716, 6.82, 18.798], [3.931, 0.365, 22.82], [5.678, 4.5, 23.118], [2.18, 3.125, 24.588], [5.974, 4.679, 16.997], [9.16, 4.078, 21.084], [0.957, 1.552, 17.813], [0.426, 7.086, 24.21], [6.897, 7.354, 18.42], [3.922, 8.009, 20.585], [9.176, 0.679, 24.634], [9.29, 9.557, 20.924], [7.43, 5.611, 22.827], [2.175, 4.498, 23.117], [3.93, 3.087, 22.631], [2.195, 1.537, 16.273], [2.188, 9.481, 20.968], [8.598, 2.902, 16.816], [2.649, 4.497, 15.407], [3.413, 2.911, 16.396], [3.977, 1.435, 19.088], [6.563, 1.846, 18.417], [2.487, 1.109, 14.426], [0.272, 7.127, 16.91], [4.201, 5.009, 14.819], [1.818, 4.677, 13.629], [0.537, 6.935, 14.903], [4.696, 7.665, 15.824], [3.88, 6.916, 18.671], [7.403, 8.89, 17.105], [5.438, 2.989, 12.821], [2.927, 0.017, 17.059], [9.49, 4.67, 12.908], [6.292, 6.191, 14.968], [8.468, 10.49, 17.155], [0.688, 4.116, 18.917], [6.768, 2.99, 16.941], [2.01, 5.37, 16.951], [7.408, 8.299, 15.462], [5.534, 0.228, 19.352]]}, "structure_after_r2SCAN": {"cell_angstrom": [10.5, 10.5, 30.0], "elements": "O O O O O Si Si O Si Si Si Si O O O O O O Si O O O Si O Si Si O Si Si O O O O O O Si O O O O Si O O O O Si Si Si O O O Si Si Si O O O O O O O Si O O O Si O O Si Si O O Hf Hf O Hf Hf O Hf O O O O O Hf O O O O Hf O O Hf Hf Hf Hf Hf O Hf O O Hf Hf O O O O O O O O Hf O O Hf O Hf O O O O O Hf O O Hf O O O O O Hf O O O O Hf O Hf O O O Hf O Nb O O Nb O O O O Nb O O O O O Nb O O Sr Sr O O Nb O O Nb", "tags": "1110001010101101001111000100110001011100111010110101001111011100011100002121211222111211111221211111222121112222222222212111111221222111211212221111111111111111111111111", "positions_angstrom": [[7.911, 0.75, 10.343], [1.267, 7.852, 9.933], [7.566, 4.207, 13.969], [3.056, 2.138, 5.479], [9.836, 2.84, 7.772], [6.588, 8.017, 8.728], [9.194, 7.801, 11.569], [6.633, 6.939, 7.524], [2.789, 8.235, 9.516], [5.746, 5.693, 7.036], [5.182, 3.888, 11.443], [9.728, 3.36, 6.217], [9.235, 9.154, 10.707], [3.63, 4.369, 11.46], [7.892, 8.933, 8.574], [1.984, 0.564, 11.911], [4.562, 0.267, 6.646], [6.863, 2.815, 7.712], [6.362, 6.781, 11.616], [1.253, 3.072, 11.892], [7.544, 1.623, 12.93], [6.387, 7.428, 10.176], [1.737, 2.535, 6.312], [1.404, 1.349, 7.389], [3.181, 6.99, 6.892], [0.595, 6.382, 10.098], [0.522, 5.616, 8.721], [4.098, 9.515, 7.513], [6.758, 2.834, 13.701], [2.514, 7.377, 13.017], [2.936, 9.624, 8.664], [5.341, 8.984, 8.402], [10.031, 4.957, 6.342], [1.291, 9.472, 13.924], [1.696, 6.51, 6.49], [0.825, 1.582, 11.421], [3.679, 8.271, 10.838], [10.356, 5.45, 16.927], [3.284, 7.019, 8.526], [5.412, 4.876, 8.398], [2.433, 10.46, 13.343], [0.697, 1.59, 9.823], [6.142, 5.208, 11.487], [1.871, 3.975, 7.081], [5.45, 2.999, 10.104], [6.883, 3.196, 6.117], [1.108, 7.883, 13.71], [2.156, 4.413, 12.098], [3.531, 8.483, 6.39], [2.302, 8.302, 16.856], [0.426, 2.668, 5.357], [3.814, 8.158, 12.446], [5.512, 3.273, 8.512], [0.095, 1.511, 8.344], [9.554, 6.551, 10.584], [7.808, 7.219, 12.281], [1.302, 5.522, 11.258], [10.325, 7.706, 12.709], [6.562, 4.777, 5.987], [3.808, 9.638, 13.086], [9.92, 1.14, 12.065], [8.631, 10.088, 9.459], [9.449, 0.382, 8.246], [4.343, 6.039, 6.312], [8.344, 2.953, 5.509], [8.453, 1.742, 11.571], [8.654, 3.252, 11.166], [5.241, 7.385, 12.628], [0.892, 5.282, 7.182], [4.426, 1.811, 6.27], [4.299, 2.592, 7.693], [5.72, 2.302, 5.422], [8.088, 1.964, 24.256], [1.016, 3.252, 20.579], [2.835, 0.82, 24.675], [0.951, 8.147, 20.542], [4.587, 1.971, 24.255], [6.215, 9.683, 20.96], [9.968, 0.303, 18.887], [2.832, 6.074, 24.683], [1.084, 3.224, 22.676], [9.835, 8.514, 24.624], [6.334, 7.061, 20.637], [8.032, 10.072, 19.288], [4.806, 3.198, 20.573], [6.34, 0.82, 24.678], [4.512, 9.585, 19.162], [7.881, 4.406, 18.914], [1.92, 1.569, 20.508], [8.151, 3.288, 20.486], [9.781, 2.261, 19.505], [1.082, 5.749, 22.868], [4.582, 7.224, 24.253], [2.748, 0.269, 19.323], [9.835, 9.882, 23.146], [6.421, 5.811, 18.914], [8.091, 8.314, 20.498], [6.389, 4.398, 21.026], [10.577, 3.601, 17.36], [9.697, 7.215, 20.583], [9.832, 6.072, 24.686], [1.084, 1.967, 24.256], [6.336, 9.885, 23.15], [6.665, 1.847, 20.518], [6.334, 6.076, 24.682], [1.09, 9.614, 19.068], [2.91, 6.955, 20.734], [2.893, 4.245, 20.938], [8.087, 0.499, 22.858], [6.334, 3.262, 24.63], [9.836, 3.259, 24.638], [2.834, 9.888, 23.146], [2.832, 8.515, 24.619], [1.084, 8.475, 22.666], [8.085, 7.221, 24.255], [1.084, 0.502, 22.86], [9.834, 4.631, 23.163], [8.094, 3.222, 22.677], [6.331, 8.516, 24.625], [9.877, 8.23, 17.492], [4.586, 8.476, 22.666], [6.23, 9.849, 17.486], [2.914, 5.625, 19.138], [4.712, 4.53, 19.083], [1.279, 3.195, 15.818], [4.247, 8.66, 17.121], [6.325, 2.332, 15.2], [8.089, 8.471, 22.668], [4.584, 5.748, 22.87], [1.28, 6.866, 18.895], [4.588, 0.502, 22.862], [6.335, 4.636, 23.16], [2.837, 3.262, 24.63], [6.408, 4.964, 16.922], [9.817, 4.287, 21.115], [1.19, 1.475, 17.742], [1.083, 7.223, 24.252], [7.523, 7.534, 18.462], [4.566, 8.132, 20.602], [9.834, 0.815, 24.676], [9.879, 9.724, 20.951], [8.087, 5.748, 22.869], [2.832, 4.635, 23.159], [4.587, 3.224, 22.673], [2.499, 1.617, 16.282], [2.852, 9.548, 21.014], [8.845, 3.02, 16.595], [2.948, 4.603, 15.426], [3.731, 2.995, 16.346], [4.438, 1.523, 19.511], [6.581, 1.929, 18.03], [2.618, 1.102, 14.456], [0.778, 7.177, 17.009], [4.463, 5.081, 14.72], [1.977, 4.701, 13.667], [0.759, 7.032, 15.0], [4.936, 7.992, 15.576], [4.522, 7.081, 18.59], [8.018, 9.034, 17.109], [5.422, 3.039, 12.776], [3.407, 0.224, 17.167], [9.554, 4.662, 12.754], [6.497, 6.418, 14.885], [9.118, 10.62, 17.102], [1.415, 4.133, 18.835], [7.014, 3.175, 16.753], [2.64, 5.624, 16.946], [7.886, 8.353, 15.503], [6.11, 0.364, 19.264]]}, "run_times": ["melt and quench of 2 cells with the learned potential PET-MAD, 64 runs (169 atoms): 2,205 to 4,944 s each on 4 vCPUs (AMD EPYC, Intel Xeon).", "r²SCAN relaxation, 128 runs (169 atoms): 111 to 1,099 s each on 16 vCPUs (AMD EPYC, Intel Xeon).", "HSE06 single point, 4 runs (169 atoms): 455 to 618 s each on 16 vCPUs (AMD EPYC)."]}